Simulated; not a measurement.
{"formula": "MgGeP2", "space_group": "I-42d", "property": "lattice thermal conductivity", "of": {"temperature_K": 300}, "method": {"name": "the phonons' Boltzmann equation with three-phonon, four-phonon and isotope scattering, and wave-like tunnelling between branches, on forces from r²SCAN", "program": "The DFT code, phono3py 4.13 and FourPhonon 1.3, with our own scripts for the force constants", "known_error": "In our test of r²SCAN near 300 K on 44 crystals that are bonded in three dimensions, it lay typically 13% above single crystals' measured values and 50% above polycrystals', and one in ten was off by a factor of 2."}, "notes": ["The crystal is taken as perfectly ordered, and any mixing of its elements on one kind of site, as in a solid solution, would usually lower the conductivity, and greatly if their masses differ widely.", "The conductivity is a mean over directions, for the perfect lattice as it is at 0 K, whether or not that survives to this temperature.", "The force constants were fitted to the forces in 140 randomly displaced supercells, with Born charges found by perturbation theory with r²SCAN.", "The strongest bonds set the cubic forces' share, which says little of a loosely held atom.", "The carriers' medians are weighted by the heat that each mode carries, and that of the free path needn't be the product of the other two. These medians follow whichever modes still carry the heat, so more scattering can raise them.", "Branches are counted from the lowest at each wavevector.", "The phonons' mesh has 1,210 wavevectors, and a listed mode's share of the heat is that of all its equivalent wavevectors together. The modes nearest Γ also stand for the longer waves that the mesh misses, so their shares, and those of the lowest frequencies, depend on the mesh.", "Tunnelling between branches is in the conductivity, and is left out of the shares of the heat and of the medians. Tunnelling isn't calculated again for any figure in grains, with one isotope or without four-phonon scattering.", "The grains' walls are taken to scatter every phonon.", "Wavevectors q are in the reciprocal axes of the conventional cell.", "The remaining notes are on the crystal's structure and ground state.", "The gap in r²SCAN is typically 20 to 30% too narrow, by our tests."], "structure": {"cell": {"a": 5.766, "c": 10.611}, "sites": [["Mg", "4a", 0, 0, 0], ["Ge", "4b", 0, 0, 0.5], ["P", "8d", 0.2805, 0.25, 0.125]], "relaxed_in": "r²SCAN", "starting_structure": "a calculated one from the Materials Project"}, "values": {"conductivity_W_per_m_K": 24, "conductivity_by_axis_W_per_m_K": {"a": 22, "b": 22, "c": 26}, "isotopically_pure_conductivity_W_per_m_K": 25, "conductivity_in_100_nm_grains_W_per_m_K": 9.7, "lattice_thermal_diffusivity_mm2_per_s": 14, "isochoric_heat_capacity_MJ_per_m3_K": 1.63, "heat_carriers": {"median_free_path_nm": 200, "median_speed_km_per_s": 3.2, "median_lifetime_ps": 54, "percent_of_heat_capacity_that_carries_half_the_heat": 1.1}, "frequency_below_which_heat_is_carried_cm-1": {"50%": 60, "90%": 145}, "percent_of_heat_by_frequency_cm-1": {"0 to 20": 3, "20 to 40": 24, "40 to 60": 23, "60 to 80": 20, "80 to 100": 9, "100 to 120": 4, "120 to 140": 6, "140 to 160": 4, "160 to 180": 2, "180 to 200": 2, "over 200": 4}, "percent_of_heat_by_branch": {"1": 29, "2": 30, "3": 21, "4": 2, "5": 2, "6": 2, "7 to 24": 14}, "modes_that_carry_the_most_heat": [{"branch": 3, "at": "q = (1/11, 0, 1/5)", "equivalent_wavevectors": 8, "frequency_cm-1": 52, "speed_km_per_s": 6.1, "lifetime_ps": 88, "percent_of_heat": 3.6}, {"branch": 3, "at": "q = (1/11, 0, 0)", "equivalent_wavevectors": 4, "frequency_cm-1": 32, "speed_km_per_s": 6.0, "lifetime_ps": 170, "percent_of_heat": 3.4}, {"branch": 2, "at": "q = (1/11, 0, 0)", "equivalent_wavevectors": 4, "frequency_cm-1": 21, "speed_km_per_s": 3.9, "lifetime_ps": 360, "percent_of_heat": 3.1}, {"branch": 1, "at": "q = (1/11, 0, 0)", "equivalent_wavevectors": 4, "frequency_cm-1": 18, "speed_km_per_s": 3.4, "lifetime_ps": 420, "percent_of_heat": 2.7}, {"branch": 2, "at": "q = (1/11, 0, 1/5)", "equivalent_wavevectors": 8, "frequency_cm-1": 33, "speed_km_per_s": 3.9, "lifetime_ps": 140, "percent_of_heat": 2.3}, {"branch": 3, "at": "q = (1/11, 1/11, 1/5)", "equivalent_wavevectors": 8, "frequency_cm-1": 64, "speed_km_per_s": 6.2, "lifetime_ps": 54, "percent_of_heat": 1.9}, {"branch": 1, "at": "q = (2/11, 1/11, 1/5)", "equivalent_wavevectors": 16, "frequency_cm-1": 40, "speed_km_per_s": 3.6, "lifetime_ps": 92, "percent_of_heat": 1.9}, {"branch": 1, "at": "q = (1/11, 0, 1/5)", "equivalent_wavevectors": 8, "frequency_cm-1": 21, "speed_km_per_s": 2.6, "lifetime_ps": 230, "percent_of_heat": 1.7}], "heat_capacity_weighted_anharmonic_linewidth_percent_of_frequency": 0.67, "cubic_forces_at_classical_thermal_displacements_percent_of_harmonic": 17, "four_phonon_percent_of_heat_carrying_phonons_scattering": 7, "tunnelling_percent_of_conductivity": 1}, "ground_state": {"method": "r²SCAN", "program": "dft", "energy_above_hull_meV_per_atom": 4, "magnetic_order": "none"}, "notes_on_the_results": {"notes": ["The conductivity would be 7% higher without four-phonon scattering, and 1% lower in the relaxation-time approximation.", "Our own correction for the longest sound waves, which phono3py's mesh samples poorly, gives 12% of the conductivity.", "A separate calculation of its harmonic spectrum, by frozen waves, found no imaginary mode at its own wavevectors."]}, "run_times": {"this_property": ["Drawing of randomly displaced supercells: 1 s on 4 vCPUs (Intel Xeon).", "r²SCAN single point, 54 runs: from 7 s to 26 s (both of those: 40 atoms, 9 k-points) on 16 vCPUs, summing to 10 min.", "r²SCAN single point, 90 runs: from 10 s (24 atoms, 12 k-points) to 43 s (32 atoms, 12 k-points) on 4 vCPUs, summing to 37 min.", "r²SCAN DFPT permittivity and Born charges with their ground state (8 atoms, 5×5×5 k-mesh, 6×6×6 k-mesh for the field's response in a reduced basis): 99 s on 16 vCPUs (AMD EPYC).", "phono3py and FourPhonon, phonon Boltzmann transport with three-phonon scattering and randomly sampled four-phonon processes, after a fit of force constants to given forces (8 atoms, 1,210 three-phonon q-points): 3.5 min on 16 vCPUs (Intel Xeon).", "Together these used 6.5 vCPU-hours."]}}